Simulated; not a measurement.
{"formula": "Ca2NbMoO6", "space_group": "P2_1/c", "property": "Bader charges", "method": {"name": "r²SCAN+U (U = 2.7 eV on Mo), with Bader's analysis of the density", "program": "our DFT code", "known_error": "In our tests on over 100 crystals, our DFT code's and VASP's mean charges of an element differed by 0.01 e in the median, and by about 0.3 e at most, in perchlorates, where our DFT code's match a calculation with all the electrons."}, "notes": ["A Bader charge is not an oxidation state: in a salt it's usually smaller, and in an alloy it also counts how the atoms share the space.", "Our own script averages the atoms' charges, and gives any maximum of the density on a bond between two like atoms of a non-metal or metalloid to those atoms.", "The remaining notes are on the crystal's structure and ground state.", "A non-collinear magnetic order, of which none was calculated, may be lower.", "The gap in r²SCAN+U may be too narrow, but a U on Mo or W can also open a gap in a crystal that is really a metal.", "r²SCAN+U can choose the wrong magnetic order, or give one to a crystal that really has none."], "caution": "The crystal's structure or ground state is in some doubt; see the notes after the results.", "structure": {"cell": {"a": 5.483, "b": 5.678, "c": 9.6, "beta": 125.04}, "sites": [["Ca", "4e", 0.2392, 0.0534, 0.7522], ["Nb", "2a", 0, 0, 0], ["Mo", "2d", 0.5, 0, 0.5], ["O", "4e", 0.1351, 0.211, 0.4447], ["O", "4e", 0.2457, 0.6932, 0.4521], ["O", "4e", 0.3414, 0.0365, 0.2422]], "relaxed_in": "r²SCAN+U (U = 2.7 eV on Mo)", "starting_structure": "a guess, made by putting other elements into a known structure and scaling its cell"}, "values": {"mean_charges_e": {"Ca": 1.6, "Nb": 2.83, "Mo": 1.99, "O": -1.34}, "mean_basin_volumes_Å3": {"Ca": 11.6, "Nb": 8.8, "Mo": 12.1, "O": 13.1}}, "ground_state": {"method": "r²SCAN+U", "program": "our DFT code", "energy_above_hull_meV_per_atom": 0, "magnetic_order": "antiferromagnetic"}, "notes_on_the_results": {"notes": ["The remaining notes are on the crystal's structure and ground state.", "In rougher runs, whose k-points may differ, another magnetic order lies only 0.5 meV per Mo above the one that is given, and has a gap in r²SCAN+U that is about 0.3 eV wider."]}, "run_times": {"this_property": ["Our DFT code, r²SCAN+U single point with Bader charges (20 atoms, 150 k-points, spin-polarised): 61 s on 16 vCPUs (AMD EPYC)."]}}